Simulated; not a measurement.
{"formula": "RbMg2Cd2As3", "space_group": "R-3m", "property": "relaxed structure and formation energy", "method": {"name": "r²SCAN+rVV10", "program": "dft"}, "notes": ["A learned potential took the relaxation's first steps, and DFT finished it. No distortion of lower symmetry was looked for, except any that an order of spins or orbitals brings, so the crystal may be unstable against one.", "The hull is built from a list of measured and predicted phases of these elements, in the same method. Most of those were relaxed by a learned potential and then loosely by DFT, which in a few left the potential's cell as it was.", "A label such as As1 counts that element's sites, in the structure's order.", "The formation energy is relative to bcc Rb, hcp Mg, hcp Cd and grey As.", "Our list of phases has no other structure of this formula, so none was compared."], "caution": "Some of these results are doubtful; see the notes after them.", "structure": {"cell": {"a": 4.438, "c": 36.682}, "sites": [["Rb", "3a", 0, 0, 0], ["Mg", "6c", 0, 0, 0.1974], ["Cd", "6c", 0, 0, 0.4143], ["As", "3b", 0, 0, 0.5], ["As", "6c", 0, 0, 0.2679]], "relaxed_in": "r²SCAN+rVV10", "before_relaxation": {"source": "a calculated one, made by putting other elements into a structure from the Materials Project or the Crystallography Open Database and relaxing it with the learned potential PET-OMat", "space_group": "R-3m", "cell": {"a": 4.503, "c": 37.215}, "sites": [["Rb", "3a", 0, 0, 0], ["Mg", "6c", 0, 0, 0.197], ["Cd", "6c", 0, 0, 0.4159], ["As", "3b", 0, 0, 0.5], ["As", "6c", 0, 0, 0.2672]]}}, "values": {"formation_energy_eV_per_atom": -0.579, "energy_above_hull_meV_per_atom": 0, "cohesive_energy_eV_per_atom": 2.62, "band_gap_eV": 0.59, "gap_is_direct": true, "least_direct_gap_eV": 0.59, "density_g_per_cm3": 4.65, "volume_Å3_per_atom": 26.07, "magnetic_order": "none", "dimensions_of_bonding": 3, "is_polar": false, "nearest_neighbours_Å": {"Mg–As": 2.59, "Cd–As": 2.63, "Rb–As": 3.51}, "neighbours": {"Rb": "6 As at 3.51 Å [RbAs₆ octahedron, angles 78 to 102°]", "Mg": "4 As (1 at 2.59 and 3 at 2.80 Å) and 3 Cd at 3.26 Å [MgAs₄ tetrahedron, angles 105 to 114°]", "Cd": "4 As (3 at 2.63 and 1 at 3.14 Å) and 3 Mg at 3.26 Å [CdAs₄ tetrahedron, uneven bonds, angles 103 to 115°]", "As1": "6 Mg at 2.80 Å and 2 Cd at 3.14 Å", "As2": "1 Mg at 2.59 Å, 3 Cd at 2.63 Å and 3 Rb at 3.51 Å"}, "shortest_distances_of_other_pairs_Å": {"Mg–Mg": 3.41, "Rb–Cd": 3.92}, "lowest_mixture_of_other_formulas": [{"formula": "Rb2Cd5As4", "space_group": "Cmcm", "share_of_atoms": 0.55, "formation_energy_eV_per_atom": -0.402, "structure_is_from": "the Materials Project"}, {"formula": "Mg3As2", "space_group": "Ia-3", "share_of_atoms": 0.312, "formation_energy_eV_per_atom": -0.78, "structure_is_from": "the Materials Project"}, {"formula": "Rb2Mg5As4", "space_group": "Cmcm", "share_of_atoms": 0.138, "formation_energy_eV_per_atom": -0.829, "structure_is_by_analogy": true}], "energy_above_that_mixture_meV_per_atom": -1}, "notes_on_the_results": {"notes": ["With a gap as narrow as this crystal's, r²SCAN+rVV10 can put the wrong valley lowest, as it does in Ge.", "Through its 4 As, Mg shares edges with 3 Mg and 3 Cd, and corners with 9 Mg (Mg–As–Mg 105 to 180°) and 3 Cd. Through its 4 As, Cd shares edges with 3 Mg, and corners with 3 Mg and 7 Cd (Cd–As–Cd 115 to 180°). That count leaves out Rb.", "No moments survive from a start with parallel spins.", "The band gap is direct, at Γ.", "At its size, the gap in r²SCAN+rVV10 is typically 20 to 40% too narrow, by our tests, and can be under half the real one."], "on_the_method": {"known_error": "On compounds with a large volume per atom in our tests, it missed measured formation enthalpies by 0.06 eV per atom and volumes by 1.7% on average. Its competing phases and elements may have used any of our builds. Put on one zero, their energies agreed within 0.13 meV per atom in nine of ten, but about one magnetic run in fifty ended in another state."}}, "run_times": {"relaxation_and_ground_state": ["The learned potential PET-MAD, first guess at the structure, which DFT may not use (8 atoms): 12 s on 4 vCPUs (Intel Xeon).", "r²SCAN+rVV10 single point, 3 runs (8 atoms): from 6 s (196 k-points) to 22 s (50 k-points, spin-polarised) on 4 vCPUs (Intel Xeon), summing to 45 s.", "r²SCAN+rVV10 relaxation (8 atoms, 100 k-points, 6 steps): 19 s on 4 vCPUs (Intel Xeon).", "r²SCAN+rVV10 single point with band energies (8 atoms, 98 k-points, bands at 88 k-points): 7 s on 16 vCPUs (AMD EPYC).", "r²SCAN+rVV10 single point with band energies (8 atoms, 98 k-points, bands at 3 k-points): 19 s on 4 vCPUs (Intel Xeon).", "Together these used 8.2 vCPU-minutes."]}}